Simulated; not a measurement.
{"formula": "BaSbTe2F", "space_group": "P4/nmm", "property": "Mössbauer parameters", "of": {"nucleus": "121Sb"}, "method": {"name": "r²SCAN+rVV10", "program": "dft", "known_error": "In our tests its isomer shifts missed 16 measured ones by 0.5 mm/s on average, and its quadrupole couplings missed 83 measured ones of various elements, three of them Sb's, by 10% in the median."}, "notes": ["The parameters are for atoms at rest. Velocities are for the γ ray of 37.13 keV. The coupling is eQVzz, for the ground level's tabulated quadrupole moment Q of −543 mb (Stone, IAEA, INDC(NDS)-0833, 2021).", "The isomer shift is against InSb, from the density at the nucleus by a straight line that is fitted to the measured shifts of 16 sites. In our tests that line put InSb itself at +0.47 mm/s, and not at zero. How well it ranks similar crystals hasn't been tested.", "Spin–orbit coupling is left out, which can move the gradients at and beside Sb and Te. In our tests it moved some heavy elements' by next to nothing, and Bi's in Bi₂Se₃ by over half.", "The remaining notes are on the crystal's structure and ground state.", "The ground state's two gaps alone don't show whether spin–orbit coupling has inverted the bands.", "Without spin–orbit coupling, a narrow gap in r²SCAN+rVV10 of a compound of Sb, Te, Hg or Tl can be too wide as well as too narrow.", "With spin–orbit coupling a gap in r²SCAN+rVV10 is usually too narrow, unless the bands are inverted, so it needn't be nearer the real one than the gap without."], "structure": {"origin_choice": 2, "cell": {"a": 4.387, "c": 15.736}, "sites": [["Ba", "2c", 0.25, 0.25, 0.0946], ["Sb", "2c", 0.25, 0.25, 0.6269], ["Te", "2c", 0.25, 0.25, 0.3991], ["Te", "2c", 0.25, 0.25, 0.8018], ["F", "2a", 0.75, 0.25, 0]], "relaxed_in": "r²SCAN+rVV10", "starting_structure": "a guess, made by putting other elements into a structure that a learned potential had relaxed, and scaling its cell"}, "values": {"sites": {"Sb": {"isomer_shift_mm_per_s": -5.1, "quadrupole_coupling_mm_per_s": 4.02, "Vzz_1e21_V_per_m2": -9.18, "asymmetry": 0, "Vzz_axis": "along c (towards a neighbouring Te)"}}}, "ground_state": {"method": "r²SCAN+rVV10", "program": "dft", "energy_above_hull_meV_per_atom": 39, "magnetic_order": "none"}, "notes_on_the_results": {"notes": ["By Löwdin's projections, Sb's valence shell holds 1.87 s and 2.75 p electrons, of which the p orbital along the axis of Vzz holds 0.93 electrons, and the two across it 0.91 each on average. These counts move charge from anions to cations, so they compare only between sites with like neighbours, and to about 0.03 electron. In our tests an imbalance of under 0.2 electron followed the gradient poorly. In a few test crystals an s electron was worth about −19 mm/s of shift, and a p electron +1."]}, "run_times": {"this_property": ["r²SCAN+rVV10 single point with electric field gradients (10 atoms, 144 k-points): 17 s on 4 vCPUs (AMD EPYC).", "r²SCAN+rVV10 single point (10 atoms, 144 k-points): 28 s on 4 vCPUs (AMD EPYC).", "Together these used 3.0 vCPU-minutes."]}}